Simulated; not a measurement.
{"formula": "HfRh2Ag", "space_group": "P4/mmm", "property": "plasma frequency and Fermi velocity", "method": {"name": "r²SCAN", "program": "The DFT code and BoltzTraP2 26.3.1", "known_error": "In our tests on 28 metals, its plasma frequencies missed the measured ones by 13% in the median and were mostly too high, most of all in the magnets Fe and FeSn, at 1.7 and 2.6 times the measured."}, "notes": ["BoltzTraP2 interpolated the bands from 294 irreducible k-points. The sums over the Fermi surface are at 300 K, without spin–orbit coupling. The plasma frequency is Drude's, unscreened. All electrons are taken to have one mean free path λ, which isn't calculated. Correlations that make electrons heavier are left out."], "values": {"plasma_frequency_eV": 4.02, "rms_fermi_velocity_1e5_m_per_s": 3.28, "resistivity_times_mean_free_path_1e-16_ohm_m2": 11.5, "lowest_plasma_frequency_eV": 3.46, "highest_plasma_frequency_eV": 4.28, "resistivity_times_mean_free_path_along_best_axis_1e-16_ohm_m2": 9.9, "resistivity_times_mean_free_path_along_worst_axis_1e-16_ohm_m2": 17.1}, "structure": {"cell": {"a": 4.119, "c": 3.716}, "sites": [["Hf", "1a", 0, 0, 0], ["Rh", "2e", 0, 0.5, 0.5], ["Ag", "1c", 0.5, 0.5, 0]], "relaxed_in": "r²SCAN", "starting_structure": "a calculated one from the Alexandria database"}, "ground_state": {"method": "r²SCAN", "program": "dft", "energy_above_hull_meV_per_atom": 106, "magnetic_order": "none"}, "notes_on_the_results": {"notes": ["The plasma frequency is 4.28 eV in the ab plane and 3.46 along c, with a root mean square of 4.02. On their own k-mesh, these sums have 0.91 states per eV and atom at the Fermi level.", "The resistivity times λ is 9.90 × 10⁻¹⁶ Ω m² in the ab plane and 17.1 along c, with a harmonic mean of 11.5."]}, "run_times": {"this_property": ["r²SCAN single point with band energies, 3 runs (4 atoms, 686 k-points): from 7 s (bands at 120 k-points) to 12 s (bands at 320 k-points) on 4 vCPUs (AMD EPYC), summing to 29 s.", "BoltzTraP2, band interpolation and Boltzmann transport, 2 runs (4 atoms, 5 bands): 8 s (120 irreducible k-points) and 9 s (294 irreducible k-points) on 4 vCPUs (AMD EPYC).", "Together these used 3.1 vCPU-minutes."]}}